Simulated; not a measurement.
{"formula": "C13H11ClCuN3", "space_group": "Cmc2_1", "property": "point defect", "of": {"defect": "C vacancy", "site": ["C", "8b", 0.1789, 0.4867, 0.2321]}, "method": {"name": "r²SCAN+rVV10 supercell at one k-point, searched from several starting structures in PBEsol, corrected for its size, and set against HSE06's band edges", "program": "VASP 6.6.1, with our DFT code for the band edges and the permittivity, and pydefect 0.10.1 for the correction"}, "notes": ["The remaining notes are on the crystal's structure and ground state.", "r²SCAN binds monovalent Cu in halides too weakly against divalent Cu and the metal, by 0.3 to 0.5 eV for each Cu atom in our tests against measurement. So it makes the real CuCl, CuBr and CuI unstable, and halides with less Cu too stable.", "r²SCAN+rVV10 puts Cu's and Ag's filled d levels too high, so such a compound's gap is typically 0.6 to 1.1 eV too narrow, and can close."], "caution": "Some of these results are doubtful; see the notes after them.", "structure": {"cell": {"a": 13.833, "b": 11.519, "c": 7.121}, "sites": [["Cu", "4a", 0, 0.1105, 0.0022], ["C", "4a", 0, 0.4906, 0.2332], ["C", "8b", 0.0852, 0.3202, 0.1176], ["C", "8b", 0.0874, 0.4351, 0.196], ["C", "8b", 0.1724, 0.263, 0.0785], ["C", "8b", 0.1789, 0.4867, 0.2321], ["C", "8b", 0.2371, 0.0699, 0.6915], ["C", "8b", 0.2392, 0.1837, 0.6115], ["N", "4a", 0, 0.2661, 0.0797], ["N", "8b", 0.1537, 0.2384, 0.5751], ["H", "4a", 0, 0.4219, 0.7903], ["H", "8b", 0.0964, 0.1861, 0.5489], ["H", "8b", 0.157, 0.3093, 0.4917], ["H", "8b", 0.1699, 0.1766, 0.0172], ["H", "8b", 0.1676, 0.0297, 0.7197], ["H", "8b", 0.1805, 0.4268, 0.7925], ["Cl", "4a", 0, 0.054, 0.3749]], "relaxed_in": "r²SCAN+rVV10", "starting_structure": "a measured one from the Crystallography Open Database"}, "values": {"host_band_gap_eV": 2.47, "stable_charges": [0], "transition_levels": [], "formation_energy_with_fermi_level_at_valence_band_top_eV": {"0": 0.17}, "formation_energy_with_fermi_level_in_mid_gap_eV": 0.17, "growth_for_these_energies": {"chemical_potentials_from_elements_at_0_K_eV": {"C": 0.0}, "in_equilibrium_with": ["the phases into which the crystal would decompose, in its place", "elemental C", "solid CH₄ from the Materials Project", "solid NH₃ from the Materials Project"]}}, "ground_state": {"method": "r²SCAN+rVV10", "program": "our DFT code", "energy_above_hull_meV_per_atom": 166, "magnetic_order": "none"}, "notes_on_the_results": {"notes": ["Charges from +2 to −2 were calculated, in a supercell of 116 atoms whose images lie 11.5 Å apart. There, at one mean-value k-point, away from Γ, VASP relaxed nine defect structures with PBEsol, and then, with r²SCAN+rVV10, the best at each charge that the defect held. A relaxation stops, often at its first step in the second functional, once it is predicted to gain under 4 meV more in the first or 8 meV in the second, and that gain is counted. One that runs out of steps may have up to 50 meV left. The size correction (after Kumagai and Oba) uses a static permittivity of 3.7 to 7.7 by axis. Of three sites it is on the one that is lowest at a charge of 0, by 1.09 and 3.94 eV in PBEsol. Its other charges were started only there, and on another site its levels may differ. Of the seven sites that C has, only three were calculated.", "Aligned by the mean electrostatic potential, HSE06's valence-band top lies 0.72 eV below r²SCAN+rVV10's, and its conduction-band bottom 0.25 eV above r²SCAN+rVV10's, whose gap is 1.51 eV with the supercell's settings. Unless it is said below, a deep level stays put while those edges move, so its depth changes by that edge's shift.", "The defect is neutral at every Fermi level, with no level in the gap.", "At a charge of 0, one H atom nearby moves 1.7 Å, and then has 1 C at 1.10 Å, while 3 other H atoms move 1.1 to 1.4 Å, and 3 atoms have between them formed 1 C–H bond of 1.10 Å and 1 C–C bond of 1.51 Å.", "By these energies the crystal can't form from Cl₂, H₂ and N₂ at 1000 K and 1 bar (−1.20 eV for Cl, −0.71 eV for H and −1.03 eV for N), so, of the growths that its competing phases allow, the one that needs the least of those gases is taken, whether or not it is the best. These energies put the crystal 166 meV per atom above its competing phases of other formulas, so it is taken as level with them, which narrows the chemical potentials' range or fixes them.", "No growth is in equilibrium with so unstable a crystal. Its own atoms' chemical potentials are on average 0.17 eV higher than those that are used, and one element's may be many times that, which would shift the formation energies, but not the levels.", "Only the nearest neighbours are listed, so longer bonds may be left out. HSE06 often makes so wide a gap too narrow, by a few tenths of an eV or, in the widest, by over 2 eV, so levels may lie further from one edge or both than is given, and one just inside the true gap may be missed. The edges' error also passes into the formation energies of charged states, and of those with a shallow or localised carrier.", "The remaining notes are on the crystal's structure and ground state.", "Its volume ends 5% smaller than in the measured structure from which it began. The calculation leaves out thermal and zero-point expansion."], "on_the_method": {"known_error": "This sort of defect wasn't checked systematically, but donors' levels deeper than 0.1 eV were 0.4 eV from measured ones on average, and anion vacancies' 0.6 eV; formation energies were 0.5 eV off for Schottky and Frenkel pairs, nearly all in halides, and a like calculation of neutral oxygen vacancies was 0.8 eV off."}}, "run_times": {"this_property": ["Our DFT code, r²SCAN single point (58 atoms, 16 k-points): 22 s on 4 vCPUs (AMD EPYC).", "Our DFT code, r²SCAN single point (58 atoms, 64 k-points): 21 s on 16 vCPUs (AMD EPYC).", "Our DFT code, r²SCAN single point with band energies, 2 runs (58 atoms, 16 k-points): 21 s (bands at 23 k-points) and 37 s (bands at 47 k-points) on 16 vCPUs (AMD EPYC).", "Our DFT code, HSE06 single point with band energies (58 atoms, 36 k-points, bands at 3 k-points): 4.4 min on 32 vCPUs (Intel Xeon).", "Our DFT code, r²SCAN single point with band energies (58 atoms, 36 k-points, bands at 4 k-points): 17 s on 16 vCPUs (Intel Xeon).", "Our DFT code, r²SCAN DFPT Γ-point phonons, permittivity and Born charges with their ground state (58 atoms, 32 k-points, further k-points of its own for the field's response): 3.2 min on 16 vCPUs (Intel Xeon).", "pydefect, finite-size charge corrections, 7 runs: 2 to 3 s each on 4 vCPUs, summing to 16 s.", "Its runs, timed or not, include those on the perfect crystal, and any on an element, but not those behind its hull of competing phases."]}}